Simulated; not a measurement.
{"formula": "Zn2GeSe4", "space_group": "I-42m", "property": "lattice thermal conductivity", "of": {"temperature_K": 600}, "method": {"name": "the phonons' Boltzmann equation with three-phonon, four-phonon and isotope scattering, and wave-like tunnelling between branches, on forces from r²SCAN", "program": "The DFT code, phono3py 4.13 and FourPhonon 1.3, with our own scripts for the force constants", "known_error": "In our test of r²SCAN near 300 K on 44 crystals that are bonded in three dimensions, it lay typically 13% above single crystals' measured values and 50% above polycrystals', and one in ten was off by a factor of 2."}, "notes": ["The crystal is taken as perfectly ordered, and any mixing of its elements on one kind of site, as in a solid solution, would usually lower the conductivity, and greatly if their masses differ widely.", "The conductivity is a mean over directions, for the perfect lattice as it is at 0 K, whether or not that survives to this temperature.", "The force constants were fitted to the forces in 148 randomly displaced supercells, with Born charges found by perturbation theory with r²SCAN.", "The strongest bonds set the cubic forces' share, which says little of a loosely held atom.", "The carriers' medians are weighted by the heat that each mode carries, and that of the free path needn't be the product of the other two. These medians follow whichever modes still carry the heat, so more scattering can raise them.", "Branches are counted from the lowest at each wavevector.", "The phonons' mesh has 1,694 wavevectors, and a listed mode's share of the heat is that of all its equivalent wavevectors together. The modes nearest Γ also stand for the longer waves that the mesh misses, so their shares, and those of the lowest frequencies, depend on the mesh. The four-phonon rates are sampled at random, so the lifetime and share of a mode that is scattered mostly that way can be far off.", "Tunnelling between branches is in the conductivity, and is left out of the shares of the heat and of the medians.", "Wavevectors q are in the reciprocal axes of the conventional cell.", "The remaining notes are on the crystal's structure and ground state.", "The gap in r²SCAN is typically 20 to 30% too narrow, by our tests."], "structure": {"cell": {"a": 5.699, "c": 10.571}, "sites": [["Zn", "4d", 0, 0.5, 0.25], ["Ge", "2a", 0, 0, 0], ["Se", "8i", 0.2484, 0.2484, 0.3833]], "relaxed_in": "r²SCAN", "starting_structure": "a calculated one from the Materials Project"}, "values": {"conductivity_W_per_m_K": 3.2, "conductivity_by_axis_W_per_m_K": {"a": 2.6, "b": 2.6, "c": 4.2}, "isotopically_pure_conductivity_W_per_m_K": 3.2, "conductivity_in_100_nm_grains_W_per_m_K": 2.1, "conductivity_by_axis_within_one_100_nm_grain_W_per_m_K": {"a": 1.7, "b": 1.7, "c": 2.9}, "frequency_below_which_heat_is_carried_in_100_nm_grains_cm-1": {"50%": 45, "90%": 84}, "percent_of_heat_by_the_lowest_three_branches_in_100_nm_grains": 84, "lattice_thermal_diffusivity_mm2_per_s": 1.9, "isochoric_heat_capacity_MJ_per_m3_K": 1.66, "heat_carriers": {"median_free_path_nm": 39, "median_speed_km_per_s": 2.1, "median_lifetime_ps": 18, "percent_of_heat_capacity_that_carries_half_the_heat": 1.1}, "frequency_below_which_heat_is_carried_cm-1": {"50%": 38, "90%": 70}, "percent_of_heat_by_frequency_cm-1": {"0 to 20": 21, "20 to 30": 16, "30 to 40": 16, "40 to 50": 21, "50 to 60": 13, "60 to 70": 4, "70 to 80": 2, "80 to 90": 3, "over 90": 4}, "percent_of_heat_by_branch": {"1": 38, "2": 27, "3": 24, "4": 1, "5": 1, "6": 2, "7 to 21": 6}, "modes_that_carry_the_most_heat": [{"branch": 3, "at": "q = (1/11, 0, 1/7)", "equivalent_wavevectors": 8, "frequency_cm-1": 28, "speed_km_per_s": 3.9, "lifetime_ps": 36, "percent_of_heat": 3.2}, {"branch": 1, "at": "q = (1/11, 0, 0)", "equivalent_wavevectors": 4, "frequency_cm-1": 11, "speed_km_per_s": 2.1, "lifetime_ps": 180, "percent_of_heat": 3.1}, {"branch": 3, "at": "q = (0, 0, 1/7)", "equivalent_wavevectors": 2, "frequency_cm-1": 16, "speed_km_per_s": 3.6, "lifetime_ps": 140, "percent_of_heat": 2.7}, {"branch": 3, "at": "q = (1/11, 0, 0)", "equivalent_wavevectors": 4, "frequency_cm-1": 18, "speed_km_per_s": 3.4, "lifetime_ps": 62, "percent_of_heat": 2.6}, {"branch": 1, "at": "q = (1/11, 0, 1/7)", "equivalent_wavevectors": 8, "frequency_cm-1": 11, "speed_km_per_s": 1.7, "lifetime_ps": 140, "percent_of_heat": 2.4}, {"branch": 2, "at": "q = (1/11, 0, 0)", "equivalent_wavevectors": 4, "frequency_cm-1": 14, "speed_km_per_s": 2.5, "lifetime_ps": 77, "percent_of_heat": 1.8}, {"branch": 1, "at": "q = (1/11, 1/11, 1/7)", "equivalent_wavevectors": 8, "frequency_cm-1": 16, "speed_km_per_s": 2.1, "lifetime_ps": 72, "percent_of_heat": 1.8}, {"branch": 3, "at": "q = (1/11, 1/11, 1/7)", "equivalent_wavevectors": 8, "frequency_cm-1": 35, "speed_km_per_s": 3.8, "lifetime_ps": 20, "percent_of_heat": 1.5}], "heat_capacity_weighted_anharmonic_linewidth_percent_of_frequency": 2.4, "cubic_forces_at_classical_thermal_displacements_percent_of_harmonic": 26, "four_phonon_percent_of_heat_carrying_phonons_scattering": 17, "tunnelling_percent_of_conductivity": 4}, "ground_state": {"method": "r²SCAN", "program": "dft", "energy_above_hull_meV_per_atom": 10, "magnetic_order": "none"}, "notes_on_the_results": {"notes": ["The conductivity would be 22% higher without four-phonon scattering, and 1% lower in the relaxation-time approximation.", "Our own correction for the longest sound waves, which phono3py's mesh samples poorly, gives 10% of the conductivity.", "The grains' walls are taken to scatter every phonon. The conductivity in grains includes 0.12 W/(m K) of tunnelling, which was calculated again with the walls' scattering added to the modes' widths. The values by axis within one grain include tunnelling.", "Tunnelling isn't calculated again for the mean values without four-phonon scattering and with one isotope of each element, but is held at 0.12 W/(m K).", "By the fitted force constants, the lowest optical mode at Γ is 75 cm⁻¹, with 66% of its kinetic energy on Se and 31% on Zn; and the lowest mode of the waves that double the cell, at q = (1/2, 0, 1/2), is 45 cm⁻¹, with 56% of its kinetic energy on Se, 27% on Zn and 17% on Ge. A mode can be low because its atoms are heavy, so these shares needn't show which atom is held most loosely.", "A separate calculation of its harmonic spectrum, by frozen waves, found no imaginary mode at its own wavevectors."]}, "run_times": {"this_property": ["Drawing of randomly displaced supercells: 1 s on 4 vCPUs (AMD EPYC).", "r²SCAN single point, 138 runs: from 16 s (21 atoms, 12 k-points) to 57 s (35 atoms, 9 k-points) on 4 vCPUs (AMD EPYC), summing to 65 min.", "r²SCAN single point, 14 runs: from 11 s (21 atoms, 32 k-points) to 15 s (35 atoms, 12 k-points) on 16 vCPUs (AMD EPYC), summing to 3.0 min.", "r²SCAN DFPT permittivity and Born charges with their ground state (7 atoms, 5×5×5 k-mesh, further k-points of its own for the field's response): 44 s on 4 vCPUs (AMD EPYC 9R45).", "phono3py and FourPhonon, phonon Boltzmann transport with three-phonon scattering and randomly sampled four-phonon processes, after a fit of force constants to given forces (7 atoms, 1,694 three-phonon q-points): 10 min on 16 vCPUs (AMD EPYC).", "Together these used 8.0 vCPU-hours."]}}